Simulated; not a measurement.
{"formula": "CaFeF4", "space_group": "C2/c", "property": "electric field gradients and quadrupole couplings", "method": {"name": "r²SCAN+U (U = 2.5 eV on Fe)", "program": "dft", "known_error": "In our tests on 74 crystals, none a known magnet or with a U, 83 quadrupole couplings lay typically 10% from the measured ones, but small ones can be far off, and in four salts with nearly degenerate d orbitals Fe's Mössbauer splittings were mostly 1.6 to 3 times too large."}, "notes": ["The gradients are for atoms at rest. Vzz is the tensor's principal value of largest size. A coupling is the size of eQVzz/h, for the isotope's tabulated quadrupole moment Q (Stone, IAEA, INDC(NDS)-0833, 2021). A site's number counts its element's sites in the structure's order.", "The gradients are those of the magnetic state, whose order, uneven filling of the orbitals or slight distortion can give a site a gradient or an asymmetry that the structure's symmetry forbids. Where it makes a site's atoms differ, the largest is given. An NQR line leaves out the hyperfine field of that order, which would split it.", "The remaining notes are on the crystal's structure and ground state.", "In our tests on five chlorides and bromides, the gap in r²SCAN with a U was up to 1.5 eV too narrow. We have tested no fluoride, whose gap may be several eV too narrow.", "r²SCAN+U can choose the wrong magnetic order, or give one to a crystal that really has none."], "caution": "Some of these results are doubtful; see the notes after them.", "structure": {"cell": {"a": 7.111, "b": 10.948, "c": 5.28, "beta": 131.45}, "sites": [["Ca", "4e", 0, 0.1332, 0.25], ["Fe", "4e", 0, 0.5966, 0.25], ["F", "8f", 0.1552, 0.2866, 0.6422], ["F", "8f", 0.2468, 0.4721, 0.2341]], "relaxed_in": "r²SCAN+U (U = 2.5 eV on Fe)", "starting_structure": "a calculated one from the Alexandria database"}, "values": {"sites": {"Ca": {"Vzz_1e21_V_per_m2": 0.98, "asymmetry": 0.9, "Vzz_axis": "at 55° to its shortest bond (to F)", "isotope": "43Ca", "quadrupole_coupling_size_MHz": 0.969, "highest_NQR_line_MHz": 0.19}, "Fe": {"Vzz_1e21_V_per_m2": 18.9, "asymmetry": 0.22}, "F1": {"Vzz_1e21_V_per_m2": 4.66, "asymmetry": 0.23}, "F2": {"Vzz_1e21_V_per_m2": 2.93, "asymmetry": 0.87}}}, "ground_state": {"method": "r²SCAN+U", "program": "dft", "energy_above_hull_meV_per_atom": 24, "magnetic_order": "ferromagnetic", "kind_of_order_is_decided_in_this_method": false}, "notes_on_the_results": {"notes": ["Where the asymmetry is near 1, Vzz's sign and axis say little.", "The remaining notes are on the crystal's structure and ground state.", "The magnetic order is undecided, since the lowest states are too close to rank with confidence.", "The electrons with a U may settle in several states, and this is the lowest that a search found in this cell."]}, "run_times": {"this_property": ["r²SCAN+U single point with electric field gradients (12 atoms, 280 k-points, spin-polarised): 23 s on 16 vCPUs (AMD EPYC)."]}}